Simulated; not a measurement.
{"formula": "V2Se3S", "space_group": "Pm", "property": "orbital make-up of the electronic states", "method": {"name": "r²SCAN+rVV10, with Löwdin's projections of the states", "program": "our DFT code", "known_error": "In our tests on 61 crystals, our DFT code and VASP agreed within 0.05 eV on a centre and 1 point on a share nine times in ten, but another choice of orbitals often changes a share by 10 to 60% of itself, and typically moves a centre by 0.1 eV, or by 0.3 for an early metal's d and 0.7 for a metal's p."}, "notes": ["Our DFT code projects the states on free atoms' orbitals, made orthogonal by Löwdin's method, and our own script averages over energy, so counts and shares are approximate.", "A shell's centre is the mean energy of the middle 80% of its filled states, over all its element's atoms, and its marks are the means around their 10% and 90% points. Its count includes its share of the bonds, so a formally empty shell has one too.", "Energies are from the Fermi level, and states are counted down to −17 eV. A shell may have gaps between its marks, so its centre is a mean and needn't be a level. Weight in a distant band can pull a mark far out, and the centre too.", "Densities of states are of both spins, and are converged to about 5%, except beside narrow peaks and in dips. Those at the Fermi level are averaged over about 0.1 eV, so beside a steep edge they take in its tail.", "The rest of the states lies in shells that aren't named, such as most elements' outer s, or in no orbital, as between the atoms. Most metals' empty p shells aren't projected on, so their neighbours' counts and shares take in part of that weight.", "These states are calculated without spin–orbit coupling, which would split Se 4p.", "The remaining notes are on the crystal's structure and ground state.", "Without a U, r²SCAN+rVV10 can turn an insulating sulfide or selenide with moments into a metal, as r²SCAN did GaV₄S₈ in our tests, though most such metals had no gap in HSE06 either.", "r²SCAN+rVV10 can give a metal moments that are too large, or that the real one lacks, and can choose the wrong order."], "structure": {"cell": {"a": 5.996, "b": 3.328, "c": 5.91, "beta": 89.81}, "sites": [["V", "1a", 0, 0, 0], ["V", "1b", 0.44, 0.5, -0.0026], ["Se", "1a", 0.3033, 0, 0.7215], ["Se", "1a", 0.6418, 0, 0.2361], ["Se", "1b", 0.7985, 0.5, 0.7559], ["S", "1b", 0.1382, 0.5, 0.2417]], "relaxed_in": "r²SCAN+rVV10", "starting_structure": "a calculated one from the Open Quantum Materials Database"}, "values": {"filled_shells": {"V 3d": {"electrons_per_atom": 3.8, "centre_eV": -2.41, "lower_mark_eV": -5.9, "upper_mark_eV": -0.5}, "Se 4p": {"electrons_per_atom": 4.4, "centre_eV": -3.0, "lower_mark_eV": -5.1, "upper_mark_eV": -1.0}, "S 3p": {"electrons_per_atom": 4.5, "centre_eV": -3.67, "lower_mark_eV": -5.3, "upper_mark_eV": -1.6}}, "states_at_the_fermi_level_per_eV_per_atom": 0.37, "mean_states_per_eV_per_atom_in_ranges_from_the_fermi_level": {"−1.5 to 0 eV": 0.59, "−0.3 to 0 eV": 0.39, "0 to 0.3 eV": 0.43, "0 to 1.5 eV": 0.68}, "shares_at_the_fermi_level_percent": {"V 3d": 63, "Se 4p": 28, "S 3p": 6, "the rest": 2}, "states_at_the_fermi_level_per_eV_per_atom_of_its_element": {"V 3d": 0.71, "Se 4p": 0.21, "S 3p": 0.13}}, "ground_state": {"method": "r²SCAN+rVV10", "program": "our DFT code", "energy_above_hull_meV_per_atom": 23, "magnetic_order": "ferromagnetic"}, "notes_on_the_results": {"notes": ["Within 1.5 eV of the Fermi level the density of states, per eV and atom and averaged over about 0.1 eV, is highest (1.19) at +1.10 eV. It stays above half of that from +0.78 to +1.33 eV. Within 1.5 eV of the Fermi level it is lowest (0.31) at +1.45 eV."]}, "run_times": {"this_property": ["Our DFT code, r²SCAN+rVV10 single point with density of states (6 atoms, 396 k-points, 2,420-point k-mesh for the density of states, spin-polarised): 82 s on 16 vCPUs (AMD EPYC)."]}}